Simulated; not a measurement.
{"formula": "NaIrIO6", "space_group": "P312", "property": "refractive index and optical absorption", "method": {"name": "r²SCAN by independent particles, moved to HSE06's gap, without excitons, local fields, phonons or spin–orbit coupling", "program": "The DFT code (and the DFT code for the ground state's spin–orbit coupling)", "known_error": "We have no test on magnets, and in our tests on 54 other crystals with direct gaps over 1.2 eV, it missed the refractive index measured below the gap by 3% on average."}, "notes": ["Spin–orbit coupling, which is left out, may change the gap and this spectrum.", "The onsets share the error of HSE06's gap. In our one test on a magnet of a 4d or 5d metal HSE06's gap was about 2 eV wider than the measured one, and in 44 magnetic insulators of 3d metals it missed by 0.7 eV on average.", "The remaining notes are on the crystal's structure and ground state.", "The magnetic orders were compared without spin–orbit coupling, which is strong on Ir, and can change which is lowest.", "r²SCAN can choose the wrong magnetic order, or give one to a crystal that really has none."], "caution": "Some of these results are doubtful; see the notes after them.", "structure": {"cell": {"a": 5.201, "c": 5.06}, "sites": [["Na", "1a", 0, 0, 0], ["Ir", "1d", "1/3", "2/3", 0.5], ["I", "1f", "2/3", "1/3", 0.5], ["O", "6l", 0.3718, 0.0081, 0.7088]], "relaxed_in": "r²SCAN", "starting_structure": "a calculated one from the Alexandria database"}, "values": {"refractive_index_at_long_wavelengths": 2.37, "electronic_permittivity": 5.72, "refractive_index_at_589_nm": 2.18, "refractive_index_at_589_nm_by_polarisation": {"across c": 2.27, "along c": 1.97}, "birefringence_at_long_wavelengths": 0.664, "birefringence_at_589_nm": 0.822, "abbe_number": null, "onset_of_direct_absorption_at_1_per_μm_eV": 1.68, "onset_above_band_gap_eV": 0.08, "onset_of_direct_absorption_at_10_per_μm_eV": 1.71, "direct_absorption_at_589_nm_per_μm": 15, "efficiency_of_an_ideal_solar_cell_0.5_μm_thick_by_direct_absorption_percent": 25.2}, "ground_state": {"method": "r²SCAN", "program": "The DFT code, and the DFT code for spin–orbit coupling, in r²SCAN's locally collinear form", "energy_above_hull_meV_per_atom": 58, "magnetic_order": "antiferromagnetic", "kind_of_order_is_decided_in_this_method": false}, "notes_on_the_results": {"notes": ["Every transition is moved up by 1.19 eV, which makes the least direct gap 1.68 eV, as in HSE06. The band gap in HSE06 is 1.60 eV, and without phonons nothing is absorbed between the two.", "The transition across r²SCAN's least direct gap is weak: its Kane energy 2|p|²/m is 0.05 eV, as a mean over polarisations (0.07 across c and 0.00 along c). No transition at that point up to 3.0 eV higher has a mean Kane energy of 1 eV. But absorption is strong just above that gap, so the transition across the least direct gap doesn't describe the edge.", "Some polarisation reaches 1 per μm at 1.68 eV, and at 1.94 eV all of them do, a spread of 0.26 eV. By axis, it is first reached at 1.68 eV across c and 1.94 eV along c.", "Up to 9 eV, the mean ε₂, smoothed by 0.1 eV, has peaks of 5.9 at 1.8 eV, 6.0 at 3.7 eV, 2.3 at 5.8 eV and 4.9 at 7.7 eV.", "Light of 589 nm lies above the direct gap, so the index there is the real part of a complex one, which we haven't tested and which can change fast with the wavelength. The mean index doesn't rise from 656 nm to 486, where it is 2.24 and 1.63, so it has no Abbe number.", "The mean indices, the absorption, its onsets and the efficiency are from n and k averaged over the three principal polarisations, whose permittivities are the eigenvalues of the complex tensor. The electronic permittivity is the mean of those eigenvalues in the static limit, and so needn't be the mean index squared. At 589 nm the three polarisations have indices of 1.90, 1.97 and 2.67, and coefficients 4πk/λ of 6.3, 2.4 and 36 per μm. The principal polarisations aren't all linear here, so their indices differ from those of linear ones, which give the birefringence. The calculated state has less symmetry than the space group, so the principal polarisations aren't those that the space group singles out, and this spectrum is that of one domain. A figure across c is from ε averaged over that plane. The onsets that are given for single polarisations are for linear ones, which needn't be these. Where the polarisations differ much, a real film or powder can be far from their mean, depending on its grains' size and orientation.", "Sunlight (AM1.5G) offers 25.4 mA/cm² above the band gap of 1.60 eV, of which a film 500 nm thick on a mirror, with no reflection at its front, absorbs 21.1 by direct transitions. With only the radiative loss of a perfect absorber with that gap, a film's efficiency would be 25.2%. That is as uncertain as the absorption near the edge.", "The shift exceeds the gap that it corrects, so the strength of the absorption near the edge is uncertain. Where that absorption is strong, the index is uncertain too, even at long wavelengths. In a magnet one shift for all transitions is crude, and those within an ion's own shell, which colour many such crystals, are missing. Its magnetic order, with its orbitals, has less symmetry than the given structure, and so adds to any difference between polarisations. Domains, or warmth, would average that part out. If p, d or f levels of Ir and I form a band edge, spin–orbit coupling mixes them, which can brighten a weak or forbidden transition, though not one that parity forbids, and can shrink the spread between polarisations.", "The order of its spins splits polarisations that the given structure makes alike, so the spread of the onsets is unsure, and the birefringence may owe something to that order.", "The remaining notes are on the crystal's structure and ground state.", "The magnetic order is undecided, since the lowest states are too close to rank with confidence.", "A distortion to a lower symmetry strains the crystal by up to 1.4% and shifts atoms by up to 0.06 Å, which is averaged out in the structure that is given.", "Without a U, the gap in r²SCAN of a compound with moments on an open d shell can be several times too narrow.", "The two runs' gaps are 0.35 eV with the coupling and 0.38 eV without it. The gap with the coupling is given as it stands, so its difference from the ground state's own gap includes the change of PAW data. The spins' common axis was held where it started, and another may be lower in energy.", "With spin–orbit coupling, Ir's spin density can point many ways within each atom, and r²SCAN has no unique form for that. The run with it takes the locally collinear form, which follows the spin's direction at each point. The gap and Ir's spin can depend strongly on that choice, and on the code. The projected form, which is the DFT code's default and takes only the spin along one axis, tends to give narrower gaps, and the multicollinear form wider ones. None is known to be the most accurate."]}, "run_times": {"this_property": ["HSE06 single point with band energies (18 atoms, 30 k-points, bands at 8 k-points, spin-polarised): 83 s on 16 vCPUs (Intel Xeon).", "r²SCAN single point with independent-particle optics (18 atoms, 180 k-points, 142 bands, k·p interpolation between the k-points, spin-polarised): 89 s on 16 vCPUs (Intel Xeon).", "r²SCAN single point with independent-particle optics (18 atoms, 180 k-points, 1 k-point for the optics, 31 empty bands, spin-polarised): 75 s on 16 vCPUs (Intel Xeon).", "Together these used 66 vCPU-minutes."]}}